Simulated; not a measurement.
{"formula": "Rb2Nd2PaSe6", "space_group": "C2/m", "property": "magnetic ground state among collinear orders", "method": {"name": "r²SCAN+rVV10", "program": "our DFT code", "known_error": "On compounds of Ce, Yb and the actinides in our tests, it told rightly whether a magnet has a net moment or is an antiferromagnet in 29 of 41, and gave moments to 30 of 43 that have no magnetic order. Its competing phases and elements may have used any of our builds. Put on one zero, their energies agreed within 0.13 meV per atom in nine of ten, but about one magnetic run in fifty ended in another state."}, "notes": ["The moments are spins alone, and a site's is that within a sphere whose radius is about 0.4 of its atom's shortest bond.", "The values with spin–orbit coupling rest on a further run, with no atom moved and the spins started along c. All the others leave it out. That run, and the one without it on the same k-points, are VASP's in r²SCAN, since our DFT code can't add it with our PAW files that hold 4f electrons in the core. VASP's hold them there too.", "Few compounds of Pa have been made, so a missing competing phase is likelier than usual.", "Nd is calculated as trivalent, with its 4f electrons held in the core, so their moment and levels are left out. Its PAW file is pslibrary's, regenerated with an added f projector that was set by agreement with VASP.", "A partly filled 5f shell has several states in r²SCAN, and a calculation can end in one that is up to 0.1 eV per atom above the lowest, with another gap and another ranking of the magnetic orders.", "The moments on protactinium are the spins alone, without the orbital moment, which opposes the spin and is usually as large or larger. The real moments on protactinium, and their order, may be quite different, or they may vanish.", "r²SCAN puts the filled 5f levels of protactinium too high and the empty ones too low, so the real gap may be much wider than r²SCAN's.", "With spin–orbit coupling a gap in r²SCAN+rVV10 is usually too narrow, so it needn't be nearer the real one than the gap without.", "The ground state's values with spin–orbit coupling are our DFT code's without it, plus the changes that VASP finds in r²SCAN, since our DFT code can't add it with our PAW files that hold 4f electrons in the core."], "caution": "Some of these results are doubtful; see the notes after them.", "structure": {"cell": {"a": 7.408, "b": 12.778, "c": 8.409, "beta": 107.37}, "sites": [["Rb", "4g", 0, 0.1695, 0], ["Nd", "4h", 0, 0.3338, 0.5], ["Pa", "2c", 0, 0, 0.5], ["Se", "4i", 0.2554, 0, 0.3019], ["Se", "8j", 0.2291, 0.1621, 0.6985]], "relaxed_in": "r²SCAN+rVV10", "starting_structure": "a calculated one from the Alexandria database"}, "values": {"magnetic_order_without_4f_moments": "ferromagnetic", "kind_of_order_is_decided_in_this_method": false, "net_moment_without_4f_moments_μB_per_formula_unit": 1.0, "magnetisation_without_4f_moments_T": 0.031, "site_moments_without_4f_moments_μB": {"Pa": 0.96}, "with_spin_orbit": {"sizes_of_spin_moments_without_4f_moments_μB": {"Pa": 0.95}, "net_spin_moment_without_4f_moments_μB_per_formula_unit": 0.94}, "without_it_on_the_same_k_points": {"sizes_of_spin_moments_without_4f_moments_μB": {"Pa": 0.97}, "net_spin_moment_without_4f_moments_μB_per_formula_unit": 1.0}, "list_of_orders": [{"order": "parallel spins", "energy_meV_per_magnetic_atom": 0}, {"order": "spins opposed in none of the Pa–Pa pairs at 7.39 Å and all at 8.41 Å", "energy_meV_per_magnetic_atom": 0.0}, {"order": "spins opposed in half of the Pa–Pa pairs at 7.39 Å and none at 8.41 Å", "energy_meV_per_magnetic_atom": 1.8}, {"order": "spins opposed in half of the Pa–Pa pairs at 7.39 Å and all at 8.41 Å", "energy_meV_per_magnetic_atom": 1.9}, {"order": "spins opposed in all of the Pa–Pa pairs at 7.39 Å and none at 8.41 Å", "energy_meV_per_magnetic_atom": 2.1}]}, "ground_state": {"method": "r²SCAN+rVV10", "program": "our DFT code", "energy_above_hull_meV_per_atom": 14}, "notes_on_the_results": {"notes": ["By their coarse meshes of k-points, the list's energies can be several meV off.", "The magnetic order is undecided, since the lowest states are too close to rank with confidence. One of them has opposed spins and no net moment, and the values are for another.", "This is the lowest state found from seven collinear starts. The list's distances and energies, per Pa, are from rougher runs with fewer k-points, on the structure relaxed from parallel spins. With the full k-points, and relaxed only where that promised a gain, the best other state lies within 0.1 meV per Pa of it. In the rougher runs, an opposed order at +1.9 meV per Pa has a gap in r²SCAN+rVV10 that is 0.05 eV wider than parallel spins'. The list leaves out further states, from +2.1 up.", "The ground state's band edges weren't searched for again with spin–orbit coupling, so its gap with that may be too wide."]}}